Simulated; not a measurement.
{"formula": "K3PdF6", "space_group": "P2_1/c", "property": "band gap and magnetic moments under pressure", "method": {"name": "r²SCAN, from cells of slightly less and more volume with the shape and atoms relaxed, at 0 K", "program": "dft", "known_error": "In our tests of r²SCAN on nine mostly stiff crystals without moments, the gap's dE/d ln V was on average 1.0 eV from the measured one and its dE/dP 7 meV per GPa, though a soft crystal's error per GPa can be many times that, and those tests say nothing of a magnet's slopes."}, "notes": ["The remaining notes are on the crystal's structure and ground state.", "r²SCAN can choose the wrong magnetic order, or give one to a crystal that really has none."], "caution": "Some of these results are doubtful; see the notes after them.", "structure": {"cell": {"a": 6.11, "b": 6.499, "c": 10.524, "beta": 125.08}, "sites": [["K", "2a", 0, 0, 0], ["K", "4e", 0.2257, 0.0601, 0.7478], ["Pd", "2d", 0.5, 0, 0.5], ["F", "4e", 0.1997, 0.1716, 0.461], ["F", "4e", 0.2476, 0.7275, 0.4271], ["F", "4e", 0.3901, 0.0483, 0.2869]], "relaxed_in": "r²SCAN", "starting_structure": "a calculated one from the Alexandria database"}, "values": {"gap_slope_with_pressure_meV_per_GPa": -23.2, "gap_slope_with_log_volume_eV": 0.88, "least_direct_gap_slope_with_log_volume_eV": 0.87, "log_moment_slope_with_log_volume": -0.01, "hydrostatic_bulk_modulus_GPa": 37.9}, "ground_state": {"method": "r²SCAN", "program": "dft", "energy_above_hull_meV_per_atom": 8, "band_gap_eV": 1.01, "magnetic_order": "ferromagnetic", "kind_of_order_is_decided_in_this_method": false}, "notes_on_the_results": {"notes": ["With 2% less and more volume (steps of 0.02 in ln V), and the shape and atoms relaxed, in the same magnetic order, the pressure changes by +0.80 and −0.72 GPa, which is a bulk modulus of 37.9 GPa. Each 1% of volume changes a by 0.42%, b by 0.19% and c by 0.42%, and the angles too.", "The r²SCAN gap changes by −16 meV when squeezed and by +19 meV when stretched, so dE/d ln V is 0.88 eV and dE/dP is −23.2 meV per GPa.", "The least direct gap changes by −17 meV when squeezed and by +18 meV when stretched, so its dE/d ln V is 0.87 eV and its dE/dP is −23.0 meV per GPa.", "The integral of the spin density's size, which is 0.11 μB per atom, changes by +0.03% when squeezed and by −0.02% when stretched, so d ln m/d ln V is −0.01. The net moment doesn't change.", "A slope of under 1 eV in the volume is within the method's error, so even its sign is unsure.", "The remaining notes are on the crystal's structure and ground state.", "The magnetic order is undecided, since the lowest states are too close to rank with confidence.", "The gap depends on the order: in r²SCAN and on the same k-points, another state, with opposed spins and no net moment, has a gap that is 0.10 eV wider.", "Without a U, the gap in r²SCAN of a compound with moments on an open d shell can be several times too narrow."]}, "run_times": {"this_property": ["r²SCAN relaxation in a fixed cell, 9 runs (20 atoms, 120 k-points, spin-polarised): from 28 s (2 steps) to 2.4 min (4 steps) on 16 vCPUs (Intel Xeon), summing to 9.7 min.", "r²SCAN single point with band energies, 3 runs (20 atoms, 120 k-points, bands at 51 k-points, spin-polarised): 17 to 33 s each on 16 vCPUs, summing to 77 s.", "Together these used 2.9 vCPU-hours."]}}